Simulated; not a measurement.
{"formula": "Nb6O", "space_group": "C2/m", "property": "surface energy and work function", "of": {"face": "(1 1 0)", "terminations": ["Nb, with Nb at 0.52 Å and Nb at 1.33 Å beneath it as cut", "Nb, with O at 0.33 Å beneath it as cut"]}, "method": {"name": "r²SCAN on a slab", "program": "dft", "known_error": "In our r²SCAN tests, work functions were 0.2 eV too low on average and up to 0.7 (37 faces of 16 crystals), and five elements' mean surface energies within 21% of measurement; compounds' are untested."}, "notes": ["The surface stress is rough: in our test on one face of a metal, it went from 0.8 to 1.9 N/m with the mesh and the thickness.", "The cut breaks 49.1 Nb–Nb (2.80 to 3.37 Å) and 7.6 Nb–O (2.07 to 2.25 Å) bonds per nm², for the two new faces together.", "The slab's two sides differ, so its energy and stress are their means, and any pair of numbers is in the order of the terminations.", "The slab is bare and stoichiometric. A learned potential (PET-OMat) chose its cut and starting positions, from which r²SCAN relaxed it, with its middle held. A reconstruction may have been missed, and no other thickness was tried."], "structure": {"cell": {"a": 4.896, "b": 9.68, "c": 4.883, "beta": 96.1}, "sites": [["Nb", "4i", 0.2865, 0, 0.7164], ["Nb", "8j", 0.2416, 0.1653, 0.2432], ["O", "2a", 0, 0, 0]], "relaxed_in": "r²SCAN", "starting_structure": "a guess, made by putting other elements into another crystal's structure, and relaxing or resizing it with learned potentials", "slab": {"atoms": 28, "thickness_A": 17.4, "surface_cell": {"a": 4.88, "b": 5.42, "gamma": 87.3}}}, "values": {"mean_surface_energy_J_per_m2": 2.42, "work_function_eV": [3.8, 3.6], "mean_tensile_surface_stress_averaged_over_directions_N_per_m": 1.9, "outer_atoms_move_out_from_slab_middle_A": [{"Nb": -0.2}, {"Nb": -0.3}]}, "ground_state": {"method": "r²SCAN", "program": "dft", "energy_above_hull_meV_per_atom": 12, "magnetic_order": "none"}, "notes_on_the_results": {"notes": ["Another cut of this face gives 2.51 J/m², as the mean of its two sides.", "Another cut of this face gives 2.41 J/m²."]}, "run_times": {"this_property": ["The learned potential PET-OMat, first guess at the structure, which DFT may not use (7 atoms): 7 s on 4 vCPUs (Intel Xeon).", "The learned potential PET-OMat, screening and relaxations of candidate slabs, 3 runs (at most 112 atoms): from 38 s (1 face) to 3.5 min (14 faces) on 16 vCPUs (AMD EPYC), summing to 4.9 min.", "r²SCAN relaxation in a fixed cell, 7 runs (cell with vacuum): from 32 s (21 atoms, 64 k-points, 5 steps) to 4.5 min (56 atoms, 28 k-points, 10 steps) on 16 vCPUs (AMD EPYC), summing to 12 min.", "r²SCAN single point, 13 runs: from 10 s (7 atoms, 2,016 k-points) to 2.8 min (56 atoms, 60 k-points, cell with vacuum) on 16 vCPUs (AMD EPYC), summing to 14 min.", "Together these used 8.2 vCPU-hours.", "These runs were for 7 cuts of its faces together."]}}